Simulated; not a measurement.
{"fragment": "CHCHCHC", "formula": "C4H3", "face": "θ-CuAl₂(001)", "about": "Part of a network of reactions for the thermal atomic layer deposition of CuAl2 on itself. The slab was cut from the crystal at rev-vdW-DF2's lattice (a = 6.044, c = 4.870 Å), and is 7.1 Å thick, with its lowest 55% of atoms held and Al outermost. In rev-vdW-DF2 it had the lowest surface energy of 29 endings of 9 low-index faces that aren't polar, each in its smallest cell, at chemical potentials midway between those of the film's equilibria with its two neighbouring solids. In rev-vdW-DF2's tests of this slab with Cl, CO and an adatom, a finer k-mesh than the energies' moved an energy of adsorption by up to 0.07 eV (5.8%), a wider cell (where the site was the same) by 0.02 eV (1.8%), and more held layers by 0.10 eV (8.0%), where the percentages are of those energies' mean size. The film is taken to be this form of the crystal, though it may grow in another, or be amorphous.", "method": "Plane-wave PAW DFT. rev-vdW-DF2 made the structures and vibrations, from starts that learned potentials proposed, and r²SCAN+rVV10, optB88-vdW and RPBE are single points on those structures. optB88-vdW is close kin to rev-vdW-DF2, so their agreement shows little, and RPBE has no dispersion, so it binds large fragments too weakly. A star marks what is adsorbed. Each fragment is alone in its cell on a clean face, where a film that grows is crowded and rough. Energies are electronic, with no zero-point energy unless they say so. The slab is Al64Cu24, with its lowest 48 atoms held, in a cell of 1.46 nm² by 25 Å, with a dipole correction. Its k-mesh is 3×3 for structures and 3×3 for energies, which are extrapolated from a Gaussian smearing of 0.2 eV. Each energy had a search for lower electronic states. rev-vdW-DF2's also tested for a magnet, and the other methods have spin only where it found one. Free molecules and solids were relaxed in rev-vdW-DF2 too, in cells and meshes of their own, and each method has one cutoff for them and the slab. Atoms count as bonded within 1.22 times the sum of their covalent radii plus 0.1 Å, and hollows of different stacking aren't told apart. Wavenumbers are with the slab held still, so by the reduced mass the stretch of a bond to one of its atoms is too low, by up to about half where that atom is much the lighter.", "search": "The learned potential PET-MAD relaxed 112 starts, which were made by docking it at random sites. It then tried 64 changes to the lowest. Another learned potential relaxed 144 more starts. DFT relaxed 5 of the proposed structures.", "known_errors": ["Against 9 binding energies of H, O and small molecules on Ru, Rh and Ir, derived from measurements, the mean absolute error was 0.33 eV (29% of the mean size) in rev-vdW-DF2, 0.49 (43%) in r²SCAN+rVV10, 0.33 (29%) in optB88-vdW and 0.29 (25%) in RPBE. In rev-vdW-DF2, all of them were too strong. RPBE's error is mostly that of NH₃ and two alkanes, which it binds too weakly or not at all. In rev-vdW-DF2, 7 differences between them of over 0.2 eV (0.61 on average) were 25% off, and 100% had the right sign. So rev-vdW-DF2 missed our pass mark (0.2 eV and 25%, with differences under 50% off and 85% right in sign). Trends between faces are barely tested. No measured case had a halogen, a precursor or a large ligand, or was on Mo or a compound.", "A random 75 early fragments were searched again, about three times as hard and from another seed. In rev-vdW-DF2 that found a state over 0.1 eV lower (3% of a mean formation energy) in 6 of them, by at most 0.8 eV. The larger ones among them had had about 50 to 65 starts on PET-MAD, where later ones have 112."], "first_starts_that_became_something_else_on_PET-MAD": {"cyclo[CCHCHCH]*": 5, "[CH]1[C]2[CH][CH]12*": 2, "cyclo[CCH(CH)CH]*": 2, "CHCHCCH*": 1}, "formation_energy_eV": {"reaction": "4 CH4(g) → CHCHCHC* + 6.5 H2(g)", "rev-vdW-DF2": 4.71, "r²SCAN+rVV10": 5.19, "optB88-vdW": 4.61, "RPBE": 5.87, "range": "1.26 eV, 25% of their mean size (0.58 eV without RPBE)", "signs": "agree"}, "in_rev-vdW-DF2": {"bonded": "C to 2 Al and 1 Cu; C to 1 Al (×2); C to 2 Al", "bonds_to_the_slab_Å": {"C1–Al(s)": [2.02, 2.05], "C1–Cu(s)": [2.03], "C2–Al(s)": [2.34], "C4–Al(s)": [2.53], "C6–Al(s)": [1.97, 2.05]}, "own_bonds_Å": {"C1–C2": 1.46, "C2–H3": 1.1, "C2–C4": 1.4, "C4–H5": 1.1, "C4–C6": 1.47, "C6–H7": 1.1}, "bader_charge_e": -3.11, "bader_charges_e": {"C1": -1.53, "C2": -0.22, "H3": 0.02, "C4": -0.14, "H5": 0.02, "C6": -1.28, "H7": 0.02}, "work_function_eV": {"clean": 4.06, "with_it": 3.89}, "d_band_centre_of_the_bonded_atoms_when_clean_eV": -3.8, "largest_move_of_a_slab_atom_Å": 0.44, "wavenumbers_cm-1": "158 205 280 335 364 405 489 513 670 736 772 901 947 1046 1125 1236 1356 1424 2931 2982 3007", "poses_and_their_eV_above_it_on_the_structures_mesh": [["C to 2 Al and 1 Cu; C to 1 Al (×2); C to 2 Al", 0.0], ["C to 3 Al; C to 2 Al", 0.04], ["C to 3 Al; C to 1 Al", 0.05], ["C to 2 Al and 1 Cu; C to 1 Al (×2); C to 2 Al", 0.16]], "structure_Å": "C1 0.00 0.00 0.87; C2 0.66 -0.79 1.92; H3 1.23 -0.22 2.67; C4 0.66 -2.17 2.12; H5 1.25 -2.51 2.98; C6 -0.13 -3.18 1.40; H7 -0.54 -3.93 2.10; Cu(s) -0.05 -0.58 -1.08; Al(s) 0.86 1.67 0.14; Al(s) -1.91 0.52 0.34; Al(s) 2.05 -1.41 0.14; Al(s) 0.82 -4.34 0.00; Al(s) -1.38 -2.40 0.09"}, "run_times": ["a search for a fragment's poses with the learned potential PET-MAD (95 atoms): 543 s on 16 vCPUs (AMD EPYC).", "relaxations with a learned potential, and not DFT (95 atoms): 23 s on one shared H100.", "rev-vdW-DF2 relaxation of a slab, 6 runs (88 to 95 atoms): 45 to 554 s each on 16 vCPUs (AMD EPYC, Intel Xeon).", "rev-vdW-DF2 single point on a slab, with a search for lower electronic states, 4 runs (88 to 95 atoms): 29 to 526 s each on 16 vCPUs (AMD EPYC, Intel Xeon).", "r²SCAN+rVV10 single point on a slab, with a search for lower electronic states, 2 runs (88 to 95 atoms): 112 to 125 s each on 16 vCPUs (AMD EPYC).", "optB88-vdW single point on a slab, with a search for lower electronic states, 2 runs (88 to 95 atoms): 32 to 47 s each on 16 vCPUs (AMD EPYC).", "RPBE single point on a slab, with a search for lower electronic states, 2 runs (88 to 95 atoms): 34 to 41 s each on 16 vCPUs (AMD EPYC).", "rev-vdW-DF2 force constants of an adsorbate by finite differences in the DFT code, 2 runs (95 atoms): 368 to 2,246 s each on 16 vCPUs (AMD EPYC, Intel Xeon)."]}